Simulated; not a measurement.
{"material": "amorphous Ta₅₇Ti₃₀Al₈La₅ oxide", "family": "amorphous high-κ oxides", "design": {"base": "Ta", "second": "Ti", "second_percent": 30, "third": "Al", "third_percent": 8, "fourth": "La", "fourth_percent": 5, "nitrogen": 0}, "nominal_atomic_percent": {"Al": 2.48, "La": 1.55, "O": 68.94, "Ta": 17.7, "Ti": 9.32}, "method": "One cell of this glass, which learned potentials quenched from the melt and DFT then relaxed. One cell's values scatter about the glass's. Springs kept the hot anions from pairing. So fast a quench leaves more disorder than a real glass has, and the composition may really crystallise or unmix. VASP then calculated the cells in r²SCAN+rVV10 at one k-point, without spin. A cell counts as relaxed if no force is over 0.15 eV/Å. A learned potential proposes how the ions follow a strain or a field, and directions in which it slides are pinned. That can leave one cell's modulus a fifth too high. The moduli are Voigt's averages, an upper bound. Neighbours are counted within 1.32 times the cation's usual distance to its three nearest anions, and their means are over the cations. The mean bond length averages each kind of bond's median. The formation energy is from the elements' crystals and molecules, whose runs had their own cutoff and k-meshes, with no correction. The electrons' responses are plain r²SCAN's. The spectrum is of independent electrons on a finer mesh, with the empty bands raised by HSE06's shift. Tauc's line is fitted where α is 30,000 to 200,000 per cm, and no gap is given where it ends well below the cells' lowest transitions. The index is at 633 nm, from ε∞ in a finite field, with that spectrum's dispersion.", "check_against_measurements": {"summary": "Against measurements on dense films and bulk glasses of oxides and oxynitrides, this method's mean error, and its root-mean-square error in a change, were: density 1% low and 5% (45 cases); Young's modulus 18% low and 21% (29 cases); index 1% high and 3% (34 cases); dielectric constant κ 3% low and 37% (76 cases); Tauc gap 13% low and 23% (31 cases, and 1 with no value). Over amorphous materials of all sorts, they were 1% high and 2% for 50 bond lengths, and 1% high and 13% for 53 coordination numbers. No formation energy or thermal conductivity was compared.", "properties": {"density": {"bar": "met", "least_change_taken_as_resolved": "12%"}, "Young's modulus": {"bar": "missed, with an error in a change of 21% (23% among films), against a bar of 11% and 64% for predicting no change", "least_change_taken_as_resolved": "26%"}, "refractive index": {"bar": "missed, with an error in a change of 4.1% among films, against a bar of 3.5% and 19% for predicting no change", "least_change_taken_as_resolved": "7%"}, "dielectric constant κ": {"bar": "missed, with an error in a change of 37% (45% among films), against a bar of 15% and 90% for predicting no change", "least_change_taken_as_resolved": "57%"}, "Tauc gap": {"bar": "missed, with an error in a change of 23%, against a bar of 9% and 39% for predicting no change", "least_change_taken_as_resolved": "26%"}, "mean bond length": {"bar": "missed, with an error in a change of 2.7% among films, against a bar of 2% and 22% for predicting no change", "least_change_taken_as_resolved": "4%"}, "mean coordination number": {"bar": "missed, with an error in a change of 13% (15% among films), against a bar of 10% and 69% for predicting no change", "least_change_taken_as_resolved": "17%"}}}, "atoms_in_the_cell": {"Al": 3, "La": 1, "O": 71, "Ta": 18, "Ti": 10}, "density_g_per_cm3": 6.565, "youngs_modulus_gpa": 97.41, "mean_coordination": 5.625, "mean_bond_length_angstrom": 1.971, "formation_energy_ev_per_atom": -3.131, "static_dielectric_constant": 19.769, "refractive_index": 2.182, "tauc_gap_ev": 4.115, "bulk_modulus_gpa": 91.13, "shear_modulus_gpa": 36.846, "electronic_dielectric_constant": 4.547, "hse06_gap_between_levels_at_gamma_ev": 3.921, "failures": [], "structure_from_the_learned_potential": {"cubic_cell_side_angstrom": 10.938, "positions_angstrom": {"Al": [[5.484, 7.233, 5.874], [9.788, 8.471, 4.506], [1.838, 1.015, 3.762]], "La": [[3.441, 6.042, 1.125]], "O": [[9.517, 8.079, 6.303], [3.15, 10.716, 4.007], [5.57, 9.545, 2.331], [2.3, 4.486, 7.492], [8.401, 6.827, 9.006], [9.282, 3.307, 0.583], [7.996, 8.032, 3.662], [4.566, 3.687, 9.231], [0.141, 0.768, 4.182], [2.319, 2.53, 2.949], [5.794, 6.897, 2.238], [6.274, 6.733, 10.451], [6.584, 0.597, 4.579], [2.342, 8.298, 8.62], [5.707, 3.116, 4.824], [6.459, 1.377, 8.235], [1.471, 7.342, 0.706], [0.548, 9.143, 4.553], [10.585, 2.006, 6.424], [0.453, 0.788, 9.814], [9.869, 6.08, 0.096], [0.685, 6.523, 7.235], [2.176, 1.626, 5.529], [5.803, 9.71, 10.523], [6.448, 3.657, 7.215], [6.282, 5.981, 4.83], [2.948, 2.082, 10.439], [7.237, 9.394, 8.253], [1.864, 0.096, 2.037], [7.946, 0.025, 10.564], [8.991, 1.915, 9.032], [5.867, 8.788, 5.071], [2.971, 5.749, 9.455], [10.275, 6.764, 4.066], [4.553, 4.24, 2.236], [8.861, 10.168, 4.498], [10.682, 4.244, 2.748], [8.1, 0.637, 6.59], [8.164, 2.86, 5.606], [0.596, 2.11, 0.9], [10.013, 8.572, 1.942], [6.603, 6.75, 7.149], [7.906, 5.466, 1.64], [0.841, 4.229, 5.355], [8.218, 4.832, 3.98], [3.941, 6.749, 6.561], [2.996, 8.457, 2.897], [2.003, 6.948, 4.91], [8.94, 5.386, 6.746], [10.737, 7.919, 9.174], [7.599, 10.757, 2.066], [0.499, 3.588, 9.232], [9.109, 2.126, 3.419], [6.015, 1.88, 10.714], [9.748, 10.319, 8.254], [7.839, 8.294, 0.618], [3.892, 10.768, 0.473], [4.86, 8.11, 8.688], [1.931, 9.887, 10.342], [4.731, 1.086, 6.338], [3.094, 9.564, 6.156], [2.116, 4.233, 0.321], [4.983, 1.113, 2.249], [2.371, 2.119, 7.958], [1.283, 10.587, 7.513], [4.133, 8.141, 0.398], [3.895, 10.804, 8.6], [1.951, 5.304, 2.729], [10.314, 9.682, 10.778], [7.434, 4.256, 9.823], [7.014, 2.975, 2.208]], "Ta": [[10.734, 7.74, 0.333], [0.494, 9.755, 8.95], [7.985, 5.819, 10.623], [5.371, 2.832, 2.987], [9.516, 1.184, 5.045], [3.811, 9.283, 9.72], [6.932, 9.847, 3.925], [3.057, 0.349, 6.932], [2.62, 3.716, 9.32], [2.527, 6.503, 7.75], [7.514, 4.66, 5.887], [8.088, 0.124, 8.572], [6.042, 0.309, 0.73], [10.357, 2.432, 10.157], [0.826, 5.692, 4.207], [6.474, 1.79, 6.246], [8.854, 3.687, 2.421], [1.952, 0.74, 0.241]], "Ti": [[2.239, 8.805, 4.647], [8.838, 9.748, 1.014], [9.865, 6.948, 7.549], [1.268, 2.868, 6.562], [3.585, 10.051, 2.39], [6.659, 7.719, 8.639], [1.378, 3.612, 1.918], [5.926, 8.15, 0.89], [7.27, 6.411, 3.236], [6.187, 3.018, 9.192]]}}, "structure_relaxed_by_dft": {"cubic_cell_side_angstrom": 10.88, "positions_angstrom": {"Al": [[5.448, 7.198, 5.818], [9.747, 8.445, 4.431], [1.831, 0.998, 3.751]], "La": [[3.438, 6.025, 1.141]], "O": [[9.46, 8.048, 6.244], [3.153, 10.662, 4.023], [5.572, 9.497, 2.294], [2.306, 4.472, 7.436], [8.362, 6.81, 8.953], [9.208, 3.273, 0.582], [7.942, 8.006, 3.632], [4.55, 3.733, 9.201], [0.141, 0.783, 4.168], [2.404, 2.488, 2.926], [5.748, 6.873, 2.21], [6.241, 6.689, 10.378], [6.574, 0.646, 4.521], [2.306, 8.284, 8.555], [5.647, 3.146, 4.832], [6.401, 1.363, 8.192], [1.469, 7.331, 0.79], [0.568, 9.099, 4.502], [10.51, 1.973, 6.44], [0.485, 0.782, 9.744], [9.844, 6.039, 0.119], [0.676, 6.501, 7.174], [2.15, 1.622, 5.505], [5.776, 9.662, 10.435], [6.406, 3.647, 7.197], [6.215, 5.949, 4.766], [2.946, 2.078, 10.396], [7.157, 9.318, 8.159], [1.861, 0.068, 2.055], [7.887, 0.027, 10.51], [8.937, 1.876, 8.972], [5.828, 8.759, 5.05], [2.903, 5.742, 9.421], [10.207, 6.74, 4.005], [4.549, 4.245, 2.22], [8.823, 10.122, 4.47], [10.626, 4.233, 2.733], [8.046, 0.618, 6.552], [8.115, 2.854, 5.582], [0.588, 2.082, 0.914], [9.965, 8.571, 1.976], [6.59, 6.635, 7.06], [7.843, 5.431, 1.626], [0.757, 4.188, 5.358], [8.175, 4.82, 3.975], [3.928, 6.689, 6.486], [3.068, 8.383, 2.913], [1.966, 6.883, 4.894], [8.93, 5.344, 6.72], [10.69, 7.87, 9.156], [7.573, 10.738, 2.056], [0.482, 3.582, 9.178], [9.069, 2.103, 3.389], [5.971, 1.909, 10.67], [9.678, 10.216, 8.229], [7.834, 8.245, 0.61], [3.879, 10.699, 0.474], [4.812, 8.018, 8.605], [1.925, 9.811, 10.313], [4.702, 1.056, 6.256], [3.103, 9.455, 6.143], [2.099, 4.213, 0.343], [4.944, 1.079, 2.244], [2.386, 2.117, 7.92], [1.241, 10.54, 7.412], [4.114, 8.091, 0.369], [3.864, 10.763, 8.541], [1.988, 5.228, 2.765], [10.264, 9.658, 10.727], [7.426, 4.233, 9.741], [6.94, 2.948, 2.262]], "Ta": [[10.683, 7.715, 0.358], [0.521, 9.699, 8.882], [7.968, 5.789, 10.565], [5.265, 2.806, 3.012], [9.449, 1.188, 5.033], [3.79, 9.239, 9.653], [6.9, 9.807, 3.899], [3.034, 0.334, 6.853], [2.611, 3.712, 9.277], [2.52, 6.479, 7.69], [7.456, 4.682, 5.876], [8.026, 0.104, 8.503], [6.022, 0.323, 0.725], [10.296, 2.408, 10.103], [0.779, 5.625, 4.181], [6.432, 1.799, 6.212], [8.772, 3.662, 2.417], [1.956, 0.731, 0.26]], "Ti": [[2.251, 8.718, 4.635], [8.812, 9.736, 1.019], [9.808, 6.918, 7.496], [1.234, 2.852, 6.565], [3.6, 10.004, 2.409], [6.609, 7.644, 8.552], [1.394, 3.585, 1.932], [5.917, 8.106, 0.843], [7.213, 6.38, 3.207], [6.157, 3.016, 9.139]]}}, "run_times": ["melt and quench on the learned potential PET-MAD-S 1.6 (with VASP's single points, to correct its pressure), 6 runs (99 to 103 atoms): 7,035 to 10,640 s each on 4 vCPUs (AMD EPYC).", "r²SCAN+rVV10 relaxation in VASP, 6 runs (99 to 103 atoms): 1,015 to 5,071 s each on 16 vCPUs (AMD EPYC, Intel Xeon).", "r²SCAN response to a field in VASP, 4 runs (100 to 103 atoms): 2,098 to 3,649 s each on 16 vCPUs (AMD EPYC).", "r²SCAN+rVV10 force constants in VASP, 4 runs (100 to 103 atoms): 705 to 1,748 s each on 16 vCPUs (AMD EPYC, Intel Xeon).", "r²SCAN+rVV10 elastic constants in VASP, 6 runs (99 to 103 atoms): 1,231 to 2,433 s each on 16 vCPUs (AMD EPYC, Intel Xeon).", "HSE06 levels in VASP, 4 runs (100 to 103 atoms): 398 to 670 s each on 16 vCPUs (AMD EPYC, Intel Xeon).", "r²SCAN optical spectrum in VASP, 4 runs (100 to 103 atoms): 752 to 990 s each on 16 vCPUs (AMD EPYC, Intel Xeon).", "r²SCAN response to a field in VASP (again, by damped steps, as the Born charges had missed their sum rule) (103 atoms): 3,934 s on 16 vCPUs (AMD EPYC)."]}